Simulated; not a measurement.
{"formula": "C4H12CoO9", "space_group": "Cc", "property": "Bader charges", "method": {"name": "r²SCAN+U+rVV10 (U = 2.3 eV on Co), with Bader's analysis of the density", "program": "our DFT code", "known_error": "In our tests on over 100 crystals, our DFT code's and VASP's mean charges of an element differed by 0.01 e in the median, and by about 0.3 e at most, in perchlorates, where our DFT code's match a calculation with all the electrons."}, "notes": ["Sites are numbered by element in the order of the structure's list, and are given only where an element's atoms differ by 0.05 e or more.", "A Bader charge is not an oxidation state: in a salt it's usually smaller, and in an alloy it also counts how the atoms share the space.", "Our own script averages the atoms' charges, and gives any maximum of the density on a bond between two like atoms of a non-metal or metalloid to those atoms.", "The remaining notes are on the crystal's structure and ground state.", "In our tests on oxides, the gap in r²SCAN with a U missed measured ones by 0.5 eV on average, and was about as often too wide as too narrow.", "r²SCAN+U+rVV10 can choose the wrong magnetic order, or give one to a crystal that really has none.", "With a U, an order of the d orbitals can distort a crystal far more than it really does."], "caution": "The crystal's structure or ground state is in some doubt; see the notes after the results.", "structure": {"cell": {"a": 5.165, "b": 12.842, "c": 13.126, "beta": 95.36}, "sites": [["Co", "4a", 0, 0.0291, 0], ["H", "4a", 0.0118, 0.3013, 0.7911], ["H", "4a", 0.0337, 0.428, 0.5919], ["H", "4a", 0.1085, 0.3526, 0.9616], ["H", "4a", 0.1641, 0.2096, 0.0667], ["H", "4a", 0.1694, 0.1365, 0.1643], ["H", "4a", 0.2238, 0.4838, 0.1469], ["H", "4a", 0.2755, 0.0187, 0.3535], ["H", "4a", 0.3295, 0.365, 0.3357], ["H", "4a", 0.3343, 0.2915, 0.4332], ["H", "4a", 0.3878, 0.1478, 0.5373], ["H", "4a", 0.4687, 0.0683, 0.9091], ["H", "4a", 0.4871, 0.1975, 0.7092], ["C", "4a", 0.0971, 0.1308, 0.6773], ["C", "4a", 0.2135, 0.2902, 0.7768], ["C", "4a", 0.2855, 0.2086, 0.7237], ["C", "4a", 0.4012, 0.3686, 0.8226], ["O", "4a", 0.1174, 0.1184, 0.2877], ["O", "4a", 0.1708, 0.0823, 0.6002], ["O", "4a", 0.2069, 0.459, 0.5967], ["O", "4a", 0.2195, 0.1402, 0.0932], ["O", "4a", 0.281, 0.3613, 0.407], ["O", "4a", 0.2954, 0.0375, 0.9047], ["O", "4a", 0.3257, 0.4187, 0.8984], ["O", "4a", 0.3819, 0.3832, 0.2126], ["O", "4a", 0.499, 0.1936, 0.4996]], "relaxed_in": "r²SCAN+U+rVV10 (U = 2.3 eV on Co)", "starting_structure": "a measured one from the Crystallography Open Database"}, "values": {"mean_charges_e": {"Co": 1.49, "H": 0.55, "C": 0.83, "O": -1.27}, "charges_of_unlike_sites_e": {"H1": 0.11, "H2": 0.64, "H3": 0.64, "H4": 0.64, "H5": 0.65, "H6": 0.64, "H7": 0.65, "H8": 0.65, "H9": 0.64, "H10": 0.64, "H11": 0.64, "H12": 0.11, "C1": 1.7, "C2": -0.04, "C3": -0.04, "C4": 1.7}, "mean_basin_volumes_Å3": {"Co": 9.3, "H": 2.2, "C": 8.2, "O": 16.0}}, "ground_state": {"method": "r²SCAN+U+rVV10", "program": "our DFT code", "energy_above_hull_meV_per_atom": 81, "magnetic_order": "ferromagnetic", "kind_of_order_is_decided_in_this_method": false}, "notes_on_the_results": {"notes": ["The basins leave out 2% of the cell, where the density is under 0.001 electrons per bohr³.", "The remaining notes are on the crystal's structure and ground state.", "Its volume ends 7% smaller than in the measured structure from which it began. The calculation leaves out thermal and zero-point expansion.", "The crystal's structure is within 0.1 Å of space group C2/c.", "The crystal's relaxation began in space group C2/c with 52 atoms in the primitive cell, and didn't keep that symmetry.", "The magnetic order is undecided, since the lowest states are too close to rank with confidence."]}, "run_times": {"this_property": ["Our DFT code, r²SCAN+U+rVV10 single point with Bader charges (52 atoms, 96 k-points, spin-polarised): 1.9 min on 16 vCPUs (AMD EPYC)."]}}